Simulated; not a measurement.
{"formula": "TlMnPuBr6", "space_group": "P-31c", "property": "magnetic ordering temperature, exchange couplings and magnons", "method": {"name": "r²SCAN+U (U = 1.7 eV on Mn and 1 eV on Pu) fit to collinear orders' energies, with a classical Monte Carlo", "program": "The DFT code and UppASD 6.0.2", "known_error": "On oxides and fluorides with a U it was mostly too low, and came within a quarter of the measured ordering temperature for 7 of 9 in our first test but only 1 of 11 in a second, where it gave 0.1 to 2 times the measured one, and it was far too high for a ferromagnetic iodide."}, "notes": ["The couplings are from the energies of collinear orders, with the relaxed crystal held. 12 runs were made, in cells of up to 36 atoms. The k-meshes have 8 to 32 points. The order's distortion, which is averaged out of the structure, is left out of these runs too. It lowers the calculated order, so the model can understate that order's stability and its ordering temperature.", "The Curie–Weiss temperature is much rougher than an ordering temperature, and can have the wrong sign where couplings compete.", "With the same couplings, quantum spins S would have mean-field and Curie–Weiss temperatures (S + 1)/S times as large as these classical ones.", "With a U the couplings and magnons may still be too strong. Classical spins order too low, which can hide that in the temperature.", "The remaining notes are on the crystal's structure and ground state.", "In our tests on five chlorides and bromides, the gap in r²SCAN with a U was up to 1.5 eV too narrow.", "With spin–orbit coupling a gap in r²SCAN+U is usually too narrow, so it needn't be nearer the real one than the gap without.", "r²SCAN+U can choose the wrong magnetic order, or give one to a crystal that really has none."], "caution": "Some of these results are doubtful; see the notes after them.", "structure": {"cell": {"a": 7.262, "c": 14.254}, "sites": [["Tl", "2b", 0, 0, 0], ["Mn", "2c", "1/3", "2/3", 0.25], ["Pu", "2d", "2/3", "1/3", 0.25], ["Br", "12i", 0.0186, 0.3771, 0.1384]], "relaxed_in": "r²SCAN+U (U = 1.7 eV on Mn and 1 eV on Pu)", "starting_structure": "a calculated one from the Alexandria database"}, "values": {"neel_temperature_K": null}, "ground_state": {"method": "r²SCAN+U", "program": "dft", "energy_above_hull_meV_per_atom": 29, "magnetic_order": "antiferromagnetic"}, "notes_on_the_results": {"notes": ["The fit is too poor for any of the figures below to be given as a value. Such a misfit comes from couplings of more than two spins, from orbitals that are filled differently in different orders, or from longer couplings than could be fitted.", "They are fitted to E = −Σ J e·e over pairs of unit vectors, so a positive J favours parallel spins. There are 7 couplings, out to 8.4 Å, which take in those of longer bonds. Of the couplings, 6 are too small to tell from none, and taken as none. The fit misses the energies by 0.08 meV per spin, where those energies span 0.97 meV per spin. The spins are Mn 5.0 and Pu 5.0 μB, by the orders' net moments. Spin–orbit coupling is left out, and the functional describes the f moments of Pu badly, so what follows may be far from the truth.", "The chief couplings in meV, each with the first atom's number of such neighbours and how their spins lie: Mn–Pu −0.27 (3 at 4.19 Å, opposed).", "All of one atom's couplings add up to: Mn +0.80, Pu +0.80 meV. In such a sum each counts as positive where it favours this order. In the model, parallel spins lie 0.80 meV per spin above this order, with the structure held.", "In the model this order is stable against every small turn, so no spiral, canting or other order lies lower.", "In a classical Monte Carlo (UppASD) it orders at 1.1 K, against 3.1 K in mean field. In one direction its order has next to no stiffness, since its layers or chains are hardly coupled or since couplings cancel, and a lone layer or chain of such spins never quite orders. So the Monte Carlo's figure is only an estimate: the temperature at which the order spreads across the finite sample that was simulated, or across one of its layers. Whether and where the real crystal orders would depend on its anisotropy and on quantum fluctuations, which are left out. The Curie–Weiss temperature is −3.1 K for these classical spins.", "Magnons, by UppASD's linear spin-wave theory without anisotropy: their band is 0.32 meV wide, and long waves travel at 0.14 km/s in the fastest direction. The long waves' speed in the slowest direction couldn't be settled.", "The remaining notes are on the crystal's structure and ground state.", "The ground state's moments on plutonium are the spins alone, without the orbital moments that spin–orbit coupling brings. The real moments on plutonium, and their order, may be quite different, or they may vanish.", "An order of the f orbitals strains the crystal by up to 0.2% and shifts atoms by up to 0.02 Å, which is averaged out in the structure that is given."]}, "run_times": {"this_property": ["r²SCAN+U single point, 5 runs (18 atoms, 32 k-points, spin-polarised): 2.3 to 4.0 min each on 4 vCPUs (Intel Xeon), summing to 15 min.", "r²SCAN+U single point, 7 runs (36 atoms, 8 k-points, spin-polarised): 37 s to 2.0 min each on 16 vCPUs (Intel Xeon), summing to 9.2 min.", "UppASD, classical Heisenberg Monte Carlo temperature scan with the model's ground state and spin waves (4 spins and 6 couplings per cell, supercells of some thousands of spins): 38 s on 16 vCPUs (AMD EPYC).", "Together these used 3.7 vCPU-hours."]}}